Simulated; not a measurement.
{"formula": "WGaAl4", "space_group": "P6_322", "property": "relaxed structure and formation energy", "method": {"name": "r²SCAN", "program": "our DFT code", "known_error": "On alloys and other crystals with few anions or none in our tests, it missed measured formation enthalpies by 0.05 eV per atom and volumes by 1.5% on average. Its competing phases and elements may have used any of our builds. Put on one zero, their energies agreed within 0.13 meV per atom in nine of ten, but about one magnetic run in fifty ended in another state."}, "notes": ["A learned potential took the relaxation's first steps, and DFT finished it. No distortion of lower symmetry was looked for, except any that an order of spins or orbitals brings, so the crystal may be unstable against one.", "The values with spin–orbit coupling rest on a further run, with no atom moved. All the others leave it out. In our tests on six compounds, our DFT code and VASP differed by 0.01 eV per atom on average in the coupling's effect on the formation energy.", "The hull is built from a list of measured and predicted phases of these elements, in the same method. Most of those were relaxed by a learned potential and then loosely by DFT, which in a few left the potential's cell as it was.", "In our tests the cohesive energies of 22 transition metals missed by 0.4 eV per atom on average, and a compound carries its elements' errors in proportion.", "The states at the Fermi level are averaged over about 0.1 eV.", "A label such as Al1 counts that element's sites, in the structure's order.", "The formation energy is relative to bcc W, α-Ga and fcc Al.", "Our list of phases has no other structure of this formula, so none was compared."], "structure": {"cell": {"a": 4.891, "c": 8.755}, "sites": [["W", "2c", "1/3", "2/3", 0.25], ["Ga", "2d", "1/3", "2/3", 0.75], ["Al", "2b", 0, 0, 0.25], ["Al", "6g", 0.6622, 0, 0]], "relaxed_in": "r²SCAN", "before_relaxation": {"source": "a calculated one, made by putting other elements into a structure from the Materials Project or the Crystallography Open Database and relaxing it with the learned potential PET-OMat", "space_group": "P6_322", "cell": {"a": 4.917, "c": 8.857}, "sites": [["W", "2c", "1/3", "2/3", 0.25], ["Ga", "2d", "1/3", "2/3", 0.75], ["Al", "2b", 0, 0, 0.25], ["Al", "6g", 0.6627, 0, 0]]}}, "values": {"formation_energy_eV_per_atom": -0.126, "energy_above_hull_meV_per_atom": 33, "cohesive_energy_eV_per_atom": 4.32, "band_gap_eV": 0.0, "states_at_fermi_level_per_eV_per_atom": 0.13, "unenhanced_sommerfeld_coefficient_mJ_per_K2_per_mol_of_atoms": 0.32, "density_g_per_cm3": 6.62, "volume_Å3_per_atom": 15.11, "magnetic_order": "none", "formation_energy_with_spin_orbit_eV_per_atom": -0.115, "band_gap_with_spin_orbit_eV": 0.0, "states_at_fermi_level_with_spin_orbit_per_eV_per_atom": 0.14, "dimensions_of_bonding": 3, "is_polar": false, "nearest_neighbours_Å": {"Ga–Al": 2.72, "W–Al": 2.72, "Al–Al": 2.74}, "neighbours": {"W": "9 Al (6 at 2.72 and 3 at 2.82 Å) and 3 Ga at 2.82 Å [cuboctahedron]", "Ga": "9 Al (6 at 2.72 and 3 at 2.82 Å) and 3 W at 2.82 Å [cuboctahedron]", "Al1": "6 Al at 2.74 Å, 3 W at 2.82 Å and 3 Ga at 2.82 Å [cuboctahedron]", "Al2": "2 Ga at 2.72 Å, 2 W at 2.72 Å and 8 Al (2 at 2.74, 4 at 2.80 and 2 at 2.86 Å) [anticuboctahedron]"}, "lowest_mixture_of_other_formulas": [{"formula": "WAl5", "space_group": "P6_322", "share_of_atoms": 0.8, "formation_energy_eV_per_atom": -0.18, "structure_is_from": "the Materials Project"}, {"formula": "WGa4", "space_group": "Im-3m", "share_of_atoms": 0.167, "formation_energy_eV_per_atom": -0.091, "structure_is_by_analogy": true}, {"formula": "Ga", "share_of_atoms": 0.033}], "energy_above_that_mixture_meV_per_atom": 33}, "notes_on_the_results": {"notes": ["No moments survive from a start with parallel spins.", "Its electrons could fill whole bands, but these overlap the next by at least 1.78 eV."]}, "run_times": {"relaxation_and_ground_state": ["Our DFT code, r²SCAN single point, 4 runs (12 atoms): from 9 s (75 k-points, spin-polarised) to 15 s (600 k-points) on 4 vCPUs (AMD EPYC), summing to 46 s.", "Our DFT code, r²SCAN relaxation, 2 runs (12 atoms): 8 s (320 k-points, 5 steps) and 9 s (600 k-points, 4 steps) on 16 vCPUs (AMD EPYC).", "Our DFT code, r²SCAN single point with band energies (12 atoms, 320 k-points, bands at 128 k-points): 8 s on 16 vCPUs (AMD EPYC).", "Our DFT code, r²SCAN single point with density of states (12 atoms, 144 k-points, 1,152-point k-mesh for the density of states): 17 s on 4 vCPUs (AMD EPYC).", "Our DFT code, r²SCAN+SOC single point with density of states (12 atoms, 144 k-points, 1,152-point k-mesh for the density of states): 19 s on 16 vCPUs (AMD EPYC).", "Together these used 16 vCPU-minutes."]}}